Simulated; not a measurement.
{"formula": "RbSrVF6", "space_group": "Imma", "property": "magnetic ground state among collinear orders", "method": {"name": "r²SCAN+U (U = 1 eV on V)", "program": "dft", "known_error": "On oxides and halides with a U in our tests, it told rightly whether a magnet has a net moment or is an antiferromagnet in 158 of 184, missed measured ordered moments by 0.3 μB on average, and gave an order to 10 of 11 that really have none. Its competing phases and elements may have used any of our builds. Put on one zero, their energies agreed within 0.13 meV per atom in nine of ten, but about one magnetic run in fifty ended in another state."}, "notes": ["The moments are spins alone, and a site's is that within a sphere whose radius is about 0.4 of its atom's shortest bond.", "In our tests on five chlorides and bromides, the gap in r²SCAN with a U was up to 1.5 eV too narrow. We have tested no fluoride, whose gap may be several eV too narrow."], "caution": "Some of these results are doubtful; see the notes after them.", "structure": {"cell": {"a": 7.5, "b": 7.878, "c": 10.164}, "sites": [["Rb", "4e", 0, 0.25, 0.5948], ["Sr", "4a", 0, 0, 0], ["V", "4c", 0.25, 0.25, 0.25], ["F", "4e", 0, 0.25, 0.1783], ["F", "4e", 0, 0.25, 0.8727], ["F", "16j", 0.2123, 0.079, 0.3798]], "relaxed_in": "r²SCAN+U (U = 1 eV on V)", "starting_structure": "a calculated one from the Alexandria database"}, "values": {"magnetic_order": "antiferromagnetic", "kind_of_order_is_decided_in_this_method": false, "net_moment_μB_per_formula_unit": 0.0, "site_moments_μB": {"V": [1.52, -1.52]}, "list_of_orders": [{"order": "the ground state's order (spins opposed in all of the V–V pairs at 3.75 Å and all at 6.43 Å)", "energy_meV_per_magnetic_atom": -0.1}, {"order": "spins opposed in all of the V–V pairs at 3.75 Å and half at 6.43 Å", "energy_meV_per_magnetic_atom": -0.1}, {"order": "spins opposed in half of the V–V pairs at 3.75 Å and half at 6.43 Å", "energy_meV_per_magnetic_atom": -0.1}, {"order": "spins opposed in none of the V–V pairs at 3.75 Å and all at 6.43 Å", "energy_meV_per_magnetic_atom": -0.1}, {"order": "parallel spins", "energy_meV_per_magnetic_atom": 0}]}, "ground_state": {"method": "r²SCAN+U", "program": "dft", "energy_above_hull_meV_per_atom": 23}, "notes_on_the_results": {"notes": ["By their coarse meshes of k-points, the list's energies can be several meV off.", "The lowest orders that were compared lie within 1 meV per magnetic atom of each other, so in this method the crystal would order only below about 10 K, if at all, unless other pairs of spins couple more strongly.", "The magnetic order is undecided, since the lowest states are too close to rank with confidence. One of them has a net moment of 2.0 μB per formula unit, and the values are for another. Spins are opposed in all of the V–V pairs at 3.75 Å. The spins form alternating (101) layers, 3.0 Å apart.", "This is the lowest state found from nine collinear starts. The list's distances and energies, per V, are from rougher runs with fewer k-points, on the structure relaxed from parallel spins. With the full k-points, and relaxed only where that promised a gain, this state lies 0.1 meV per V below parallel spins. Relaxing this order promised next to no gain, so its structure is the one to which the parallel start relaxed. The gap depends on the order: in r²SCAN+U and on the same k-points, another state, with a net moment of 2.0 μB per formula unit, has a gap that is 0.22 eV narrower. The list leaves out further states, from −0.1 up.", "The electrons with a U may settle in several states, and this is the lowest that a search found in this cell."]}}